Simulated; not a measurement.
{"formula": "ZnInAlTe2Se2", "space_group": "C2", "property": "band gap", "method": {"name": "HSE06, without phonons or spin–orbit coupling, but for the values that name the coupling", "program": "dft", "known_error": "In our tests on 150 semiconductors to which it gave 1 to 4 eV, HSE06 missed the measured gap by 0.3 eV on average, and was up to about 1 eV too narrow in ionic ones."}, "notes": ["The change that spin–orbit coupling makes to the gap is from HSE06 made self-consistent with it.", "In our tests on 16 gaps under 4 eV, HSE06 with the coupling was 0.2 eV narrower than measured on average, and it can be 1 eV narrower in an ionic crystal."], "structure": {"cell": {"a": 8.168, "b": 11.757, "c": 5.835, "beta": 134.37}, "sites": [["Zn", "2a", 0, 0, 0], ["In", "2b", 0, 0.7366, 0.5], ["Al", "2a", 0, 0.5028, 0], ["Te", "4c", 0.2158, 0.3672, 0.4944], ["Se", "4c", 0.2385, 0.1186, 0.9668]], "relaxed_in": "r²SCAN+rVV10", "starting_structure": "a calculated one from the Open Quantum Materials Database"}, "values": {"band_gap_eV": 1.88, "gap_type": "direct", "valence_top_at": "Γ", "conduction_bottom_at": "Γ", "least_direct_gap_eV": 1.88, "band_gap_with_spin_orbit_eV": 1.74, "least_direct_gap_with_spin_orbit_eV": 1.74}, "ground_state": {"method": "r²SCAN+rVV10", "program": "dft", "energy_above_hull_meV_per_atom": 65, "band_gap_eV": 1.49, "band_gap_with_spin_orbit_eV": 1.37, "magnetic_order": "none"}, "run_times": {"this_property": ["HSE06 single point with band energies (7 atoms, 75 k-points, bands at 4 k-points): 23 s on 16 vCPUs (AMD EPYC).", "HSE06 single point (7 atoms, 16 k-points): 11 s on 16 vCPUs (AMD EPYC).", "HSE06+SOC single point (7 atoms, 16 k-points): 32 s on 16 vCPUs (AMD EPYC).", "Together these used 18 vCPU-minutes."]}}